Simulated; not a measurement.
{"formula": "Rh4Pt2Sn2B", "space_group": "I4/mmm", "property": "orbital make-up of the electronic states", "method": {"name": "r²SCAN, with Löwdin's projections of the states", "program": "our DFT code", "known_error": "In our tests on 61 crystals, our DFT code and VASP agreed within 0.05 eV on a centre and 1 point on a share nine times in ten, but another choice of orbitals often changes a share by 10 to 60% of itself, and typically moves a centre by 0.1 eV, or by 0.3 for an early metal's d and 0.7 for a metal's p."}, "notes": ["Our DFT code projects the states on free atoms' orbitals, made orthogonal by Löwdin's method, and our own script averages over energy, so counts and shares are approximate.", "A shell's centre is the mean energy of the middle 80% of its filled states, over all its element's atoms, and its marks are the means around their 10% and 90% points. Its count includes its share of the bonds, so a formally empty shell has one too.", "Energies are from the Fermi level, and states are counted down to −12 eV, or −17 for Sn 5s, Sn 5p and B 2p. A shell may have gaps between its marks, so its centre is a mean and needn't be a level. Weight in a distant band can pull a mark far out, and the centre too.", "Densities of states are of both spins, and are converged to about 5%, except beside narrow peaks and in dips. Those at the Fermi level are averaged over about 0.1 eV, so beside a steep edge they take in its tail.", "The rest of the states lies in shells that aren't named, such as most elements' outer s, or in no orbital, as between the atoms. Most metals' empty p shells aren't projected on, so their neighbours' counts and shares take in part of that weight.", "These states are calculated without spin–orbit coupling, which would split Pt 5d and Sn 5p."], "values": {"filled_shells": {"Rh 4d": {"electrons_per_atom": 8.4, "centre_eV": -2.65, "lower_mark_eV": -5.5, "upper_mark_eV": -0.8}, "Pt 5d": {"electrons_per_atom": 8.9, "centre_eV": -3.88, "lower_mark_eV": -6.3, "upper_mark_eV": -1.4}, "Sn 5s": {"electrons_per_atom": 1.4, "centre_eV": -8.28, "lower_mark_eV": -10.0, "upper_mark_eV": -2.0}, "Sn 5p": {"electrons_per_atom": 2.4, "centre_eV": -4.63, "lower_mark_eV": -6.9, "upper_mark_eV": -2.1}, "B 2p": {"electrons_per_atom": 2.3, "centre_eV": -5.61, "lower_mark_eV": -7.6, "upper_mark_eV": -2.3}}, "states_at_the_fermi_level_per_eV_per_atom": 0.6, "mean_states_per_eV_per_atom_in_ranges_from_the_fermi_level": {"−1.5 to 0 eV": 0.93, "−0.3 to 0 eV": 0.65, "0 to 0.3 eV": 0.4, "0 to 1.5 eV": 0.43}, "shares_at_the_fermi_level_percent": {"Rh 4d": 75, "Pt 5d": 24, "Sn 5p": 1, "the rest": 1}, "states_at_the_fermi_level_per_eV_per_atom_of_its_element": {"Rh 4d": 1.01, "Pt 5d": 0.64, "Sn 5s": 0.003, "Sn 5p": 0.017, "B 2p": 0.009}}, "structure": {"cell": {"a": 5.751, "c": 7.999}, "sites": [["Rh", "8h", 0.2532, 0.2532, 0], ["Pt", "4e", 0, 0, 0.2597], ["Sn", "4d", 0, 0.5, 0.25], ["B", "2a", 0, 0, 0]], "relaxed_in": "r²SCAN", "starting_structure": "a calculated one from the Alexandria database"}, "ground_state": {"method": "r²SCAN", "program": "our DFT code", "energy_above_hull_meV_per_atom": 0, "magnetic_order": "none"}, "notes_on_the_results": {"notes": ["Within 1.5 eV of the Fermi level the density of states, per eV and atom and averaged over about 0.1 eV, is highest (1.91) at the lower end of that range. Within 1.5 eV of the Fermi level it is lowest (0.17) at +0.45 eV."]}, "run_times": {"this_property": ["Our DFT code, r²SCAN single point with density of states (9 atoms, 9×9×9 k-mesh, 16×16×16 k-mesh for the density of states): 19 s on 16 vCPUs (AMD EPYC)."]}}